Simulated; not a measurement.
{"formula": "NbW3Te6Se2", "space_group": "Pmm2", "property": "electric field gradients and quadrupole couplings", "method": {"name": "r²SCAN+rVV10", "program": "dft", "known_error": "In our tests on 74 crystals, 83 quadrupole couplings of various elements lay typically 10% from the measured ones, and within 25% four times in five, though small ones can be far off."}, "notes": ["The gradients are for atoms at rest. Vzz is the tensor's principal value of largest size. A coupling is the size of eQVzz/h, for the isotope's tabulated quadrupole moment Q (Stone, IAEA, INDC(NDS)-0833, 2021). A site's number counts its element's sites in the structure's order.", "Spin–orbit coupling is left out, which can move the gradients at and beside W and Te. In our tests it moved some heavy elements' by next to nothing, and Bi's in Bi₂Se₃ by over half.", "We haven't compared a gradient at W1, W2 and W3 with measurement, so the known error doesn't cover it."], "caution": "Some of these results are doubtful; see the notes after them.", "values": {"sites": {"Nb": {"Vzz_1e21_V_per_m2": -6.83, "asymmetry": 0.87, "Vzz_axis": "along b", "isotope": "93Nb", "quadrupole_coupling_size_MHz": 52.8, "highest_NQR_line_MHz": 8.24}, "W1": {"Vzz_1e21_V_per_m2": -19.2, "asymmetry": 0.0}, "W2": {"Vzz_1e21_V_per_m2": -18.0, "asymmetry": 0.91}, "W3": {"Vzz_1e21_V_per_m2": -19.1, "asymmetry": 0.03}, "Te1": {"Vzz_1e21_V_per_m2": -16.2, "asymmetry": 0.02}, "Te2": {"Vzz_1e21_V_per_m2": -16.2, "asymmetry": 0.69}, "Te3": {"Vzz_1e21_V_per_m2": -15.9, "asymmetry": 0.01}, "Se": {"Vzz_1e21_V_per_m2": -10.5, "asymmetry": 0.44}}}, "structure": {"cell": {"a": 3.52, "b": 13.845, "c": 6.104}, "sites": [["Nb", "1a", 0, 0, 0], ["W", "1b", 0, 0.5, 0.3052], ["W", "1c", 0.5, 0, 0.46], ["W", "1d", 0.5, 0.5, 0.8036], ["Te", "2g", 0, 0.3698, 0.9716], ["Te", "2h", 0.5, 0.1291, 0.8044], ["Te", "2h", 0.5, 0.3693, 0.4707], ["Se", "2g", 0, 0.12, 0.3199]], "relaxed_in": "r²SCAN+rVV10", "starting_structure": "a calculated one, made by putting other elements into a structure from the Materials Project or the Crystallography Open Database and relaxing it with the learned potential PET-OMat"}, "ground_state": {"method": "r²SCAN+rVV10", "program": "dft", "energy_above_hull_meV_per_atom": 44, "magnetic_order": "none"}, "notes_on_the_results": {"notes": ["By Löwdin's projections, Nb's d orbitals hold 4.33 electrons, and dxy + dx²−y² − (dxz + dyz)/2 − dz² is −0.06, with z along the axis of Vzz. These counts move charge from anions to cations, so they compare only between sites with like neighbours, and to about 0.03 electron. A positive imbalance makes Vzz more positive, but uneven p orbitals, which aren't counted, often outweigh it.", "At W1, W2, W3, Te1, Te2, Te3 and Se, a coarser mesh of k-points may change the gradient by up to a quarter, or by 0.04 × 10²¹ V/m² where it is small.", "Where the asymmetry is near 1, Vzz's sign and axis say little.", "The remaining notes are on the crystal's structure and ground state.", "The ground state's Fermi level lies about 0.5 eV below a gap of about 0.8 eV, with 1 hole between them for every 12 atoms."]}, "run_times": {"this_property": ["r²SCAN+rVV10 single point with electric field gradients, 2 runs (12 atoms): 26 s (294 k-points) and 55 s (648 k-points) on 16 vCPUs (Intel Xeon).", "r²SCAN+rVV10 single point (12 atoms, 294 k-points): 43 s on 16 vCPUs (Intel Xeon).", "Together these used 33 vCPU-minutes."]}}